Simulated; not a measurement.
{"material": "amorphous Tm₁O₁.₀₉N₀.₂₇ on Si", "family": "amorphous insulators on silicon, germanium and other cubic channels", "design": {"channel": "Si", "host": "Tm", "guest": null, "share": 0.3, "nitrogen": 0.2}, "what": "one periodic stack of amorphous Tm₁O₁.₀₉N₀.₂₇ and Si(001), with two interfaces", "formula": "Tm48N16O64Si88", "method": "A stack is periodic, with two abrupt interfaces on Si(001), and has no native oxide, interlayer, hydrogen or fixed charge. The insulator has just enough extra anions to take the electrons of the faces' cut bonds. The insulator was melted and quenched between the faces by the learned potential PET-MAD, with every mass set to 25 u, under restraints that keep the channel whole, its back bonds free of anions, the anions apart and the film unpolarised. Then r²SCAN relaxed it for up to about eight steps at one k-point, with the channel's inner planes held, and lined up the two sides by the potentials at their atoms. The insulator's edges are medians over 6 cells of the glass alone, which PET-MAD quenched and r²SCAN relaxed. They are from PBE0 with 1/ε∞ of exact exchange, in one snapshot of PET-MAD's zero-point and 300 K vibrations. The channel's edges are HSE06's at r²SCAN's lattice, with the valence edge raised as spin–orbit coupling raises r²SCAN's. The code is our DFT code, but for the channel's lattice and spin–orbit shift and the glass's ε∞, which are VASP's.", "check_against_measurements": {"summary": "This method failed its check, against internal photoemission from one group on 12 channels and photoemission from seven groups on silicon. Between channels, a change in the insulator's conduction edge over the channel's valence edge was 0.68 eV off (root mean square), where 0.5 was allowed and predicting no change gives 0.70. A change of insulator was 0.69 eV off for electrons, against 0.64, and 0.87 for holes, against 0.92. Without silica, both were about twice as far off as predicting no change. Against internal photoemission, the conduction edges of insulators other than silica lay 0.5 eV too low on silicon, on average, and 0.5 eV too high on germanium. Barriers for holes were 0.7 eV too high on average, and Al₂O₃'s and HfO₂'s on silicon 0.9 to 2.3 eV too high. Nine of the alloy channels weren't compared, SiGe among them. The channel's gap, which the barrier for electrons subtracts, is unchecked, as are the density, the permittivity and the bonds.", "properties": {}}, "known_limit": "Where our DFT code holds a lanthanide's 4f shell in the core, it uses pslibrary's PAW files with an added f projector. That projector was set by agreement with VASP, so a repeat in VASP isn't wholly independent.", "caveats": ["The potential feels no long-range field, and it sets where the ions near the interface end up, and so the interface's dipole. Melting eight pairs again in r²SCAN moved their mean barriers by up to 0.7 eV, and the standard errors leave that out.", "A stack has a gap if r²SCAN gives it over 0.3 eV at its one k-point. The others are averaged in, and the mean is unsound if they are the majority.", "The learned potential treated Tm as Lu. DFT has Tm with its 4f shell in the core, so the edges leave out any 4f levels.", "By our own rule, a cell is partly crystallised if its cations' strongest Bragg peak is over half a perfect crystal's. Glassy ones have 0.15 to 0.4 of it, and some lie between.", "The hybrid's gaps of these glasses can miss those of real films by about 2 eV either way. Silica's is 9.9 eV against a measured 8.9 (Afanas'ev and Stesmans, 2000)."], "this_stack": {"electron_barrier_ev": 1.476, "hole_barrier_ev": 1.406, "r2scan_gap_at_one_k_point_ev": 1.166}, "mean_of_all_stacks": {"electron_barrier_ev": 1.299, "hole_barrier_ev": 1.587, "percent_with_a_gap": 70.0}, "partly_crystallised": false, "strongest_bragg_peak_of_the_cations": 0.395, "mean_atom_of_the_channel_faces": {"bonds_to_insulator_anions": 2.0, "bonds_to_insulator_cations": 0.0, "bonds_along_the_face": 0.0, "share_with_under_four_bonds": 0.0}, "largest_force_left_ev_angstrom": 0.649, "quench_ps": 13.8, "structure_from_learned_potential": {"lattice_angstrom": [[10.88, 0.0, 0.0], [0.0, 10.88, 0.0], [0.0, 0.0, 30.838]], "sites_fractional": [["Si", 0.0233, 0.0169, 0.4367], ["Si", 0.2242, 0.2287, 0.442], ["Si", 0.9858, 0.4765, 0.4495], ["Si", 0.2648, 0.7816, 0.4351], ["Si", 0.4825, 0.9763, 0.4399], ["Si", 0.7698, 0.2709, 0.4483], ["Si", 0.5027, 0.5282, 0.4483], ["Si", 0.7172, 0.7236, 0.4361], ["Si", 0.1203, 0.3748, 0.3992], ["Si", 0.3733, 0.1253, 0.3993], ["Si", 0.1264, 0.8824, 0.3909], ["Si", 0.37, 0.6254, 0.3976], ["Si", 0.6178, 0.3756, 0.4051], ["Si", 0.8686, 0.1271, 0.3999], ["Si", 0.617, 0.87, 0.3934], ["Si", 0.8778, 0.6184, 0.4003], ["Si", 0.9964, 0.2491, 0.3539], ["Si", 0.2558, 0.0057, 0.3508], ["Si", 0.997, 0.7465, 0.3533], ["Si", 0.2463, 0.4978, 0.3542], ["Si", 0.5009, 0.2518, 0.356], ["Si", 0.7492, 0.0001, 0.3538], ["Si", 0.4944, 0.7448, 0.3511], ["Si", 0.7461, 0.4957, 0.3558], ["Si", 0.125, 0.125, 0.3087], ["Si", 0.375, 0.375, 0.3087], ["Si", 0.125, 0.625, 0.3087], ["Si", 0.375, 0.875, 0.3087], ["Si", 0.625, 0.125, 0.3087], ["Si", 0.875, 0.375, 0.3087], ["Si", 0.625, 0.625, 0.3087], ["Si", 0.875, 0.875, 0.3087], ["Si", 0.0, 0.0, 0.2646], ["Si", 0.25, 0.25, 0.2646], ["Si", 0.0, 0.5, 0.2646], ["Si", 0.25, 0.75, 0.2646], ["Si", 0.5, 0.0, 0.2646], ["Si", 0.75, 0.25, 0.2646], ["Si", 0.5, 0.5, 0.2646], ["Si", 0.75, 0.75, 0.2646], ["Si", 0.125, 0.375, 0.2205], ["Si", 0.375, 0.125, 0.2205], ["Si", 0.125, 0.875, 0.2205], ["Si", 0.375, 0.625, 0.2205], ["Si", 0.625, 0.375, 0.2205], ["Si", 0.875, 0.125, 0.2205], ["Si", 0.625, 0.875, 0.2205], ["Si", 0.875, 0.625, 0.2205], ["Si", 0.0, 0.25, 0.1764], ["Si", 0.25, 0.0, 0.1764], ["Si", 0.0, 0.75, 0.1764], ["Si", 0.25, 0.5, 0.1764], ["Si", 0.5, 0.25, 0.1764], ["Si", 0.75, 0.0, 0.1764], ["Si", 0.5, 0.75, 0.1764], ["Si", 0.75, 0.5, 0.1764], ["Si", 0.125, 0.125, 0.1323], ["Si", 0.375, 0.375, 0.1323], ["Si", 0.125, 0.625, 0.1323], ["Si", 0.375, 0.875, 0.1323], ["Si", 0.625, 0.125, 0.1323], ["Si", 0.875, 0.375, 0.1323], ["Si", 0.625, 0.625, 0.1323], ["Si", 0.875, 0.875, 0.1323], ["Si", 0.999, 0.9992, 0.0868], ["Si", 0.2514, 0.2454, 0.089], ["Si", 0.0022, 0.4985, 0.0892], ["Si", 0.251, 0.75, 0.0893], ["Si", 0.5037, 0.0025, 0.0855], ["Si", 0.7441, 0.2503, 0.0863], ["Si", 0.5074, 0.4968, 0.0894], ["Si", 0.7551, 0.7481, 0.0851], ["Si", 0.1225, 0.3671, 0.0473], ["Si", 0.3835, 0.1418, 0.0411], ["Si", 0.1292, 0.873, 0.043], ["Si", 0.3789, 0.6198, 0.049], ["Si", 0.6251, 0.3821, 0.0395], ["Si", 0.8677, 0.121, 0.0435], ["Si", 0.6315, 0.8754, 0.04], ["Si", 0.8907, 0.6223, 0.0413], ["Si", 0.9862, 0.2564, 0.0017], ["Si", 0.2845, 0.9812, 0.0055], ["Si", 0.0569, 0.707, 0.9981], ["Si", 0.2504, 0.495, 0.0082], ["Si", 0.4617, 0.3089, 0.9932], ["Si", 0.7585, 0.9951, 0.9921], ["Si", 0.4866, 0.7521, 0.003], ["Si", 0.786, 0.4766, 0.9979], ["N", 0.1406, 0.3517, 0.7884], ["Tm", 0.0122, 0.0116, 0.5446], ["N", 0.5068, 0.7357, 0.6847], ["O", 0.7698, 0.7869, 0.4805], ["N", 0.9159, 0.7819, 0.5583], ["N", 0.0462, 0.1747, 0.959], ["O", 0.3843, 0.8676, 0.9944], ["Tm", 0.0127, 0.0484, 0.8372], ["Tm", 0.4251, 0.5425, 0.9089], ["N", 0.3427, 0.4071, 0.9731], ["Tm", 0.829, 0.962, 0.6225], ["O", 0.7387, 0.5561, 0.956], ["Tm", 0.7821, 0.996, 0.7707], ["O", 0.2473, 0.4229, 0.5645], ["Tm", 0.3291, 0.854, 0.5332], ["O", 0.5527, 0.2813, 0.8266], ["Tm", 0.7646, 0.2429, 0.8195], ["N", 0.3599, 0.5061, 0.8409], ["Tm", 0.0178, 0.4147, 0.8387], ["Tm", 0.4819, 0.759, 0.7578], ["Tm", 0.7897, 0.4993, 0.7495], ["O", 0.9195, 0.1421, 0.7825], ["Tm", 0.3368, 0.0048, 0.8417], ["Tm", 0.2277, 0.2556, 0.9336], ["N", 0.8453, 0.1706, 0.6376], ["Tm", 0.3731, 0.852, 0.9223], ["Tm", 0.4839, 0.463, 0.5664], ["O", 0.8875, 0.6718, 0.7451], ["O", 0.6442, 0.3258, 0.6691], ["N", 0.8144, 0.4473, 0.8174], ["O", 0.3724, 0.875, 0.4578], ["O", 0.798, 0.0312, 0.5555], ["Tm", 0.7962, 0.6408, 0.5989], ["Tm", 0.0766, 0.7621, 0.6027], ["N", 0.6055, 0.5829, 0.7511], ["O", 0.7247, 0.281, 0.8903], ["Tm", 0.5691, 0.537, 0.6702], ["O", 0.2794, 0.2062, 0.6248], ["Tm", 0.0579, 0.963, 0.9391], ["O", 0.1054, 0.0985, 0.7004], ["O", 0.3375, 0.1877, 0.8818], ["O", 0.6966, 0.0514, 0.8368], ["O", 0.9623, 0.8969, 0.7902], ["O", 0.6061, 0.5716, 0.5987], ["O", 0.0476, 0.3494, 0.6309], ["O", 0.2216, 0.0099, 0.5402], ["O", 0.2544, 0.0057, 0.9534], ["O", 0.8515, 0.8918, 0.9717], ["Tm", 0.2572, 0.4782, 0.7505], ["Tm", 0.0284, 0.2516, 0.7419], ["Tm", 0.7316, 0.2213, 0.563], ["O", 0.8782, 0.3738, 0.4566], ["Tm", 0.0039, 0.58, 0.6854], ["O", 0.3392, 0.1324, 0.7931], ["Tm", 0.4924, 0.2016, 0.7607], ["O", 0.2845, 0.6877, 0.9015], ["Tm", 0.7249, 0.7581, 0.7047], ["O", 0.2371, 0.7004, 0.5628], ["O", 0.3039, 0.6614, 0.7587], ["O", 0.0561, 0.2051, 0.5591], ["O", 0.1558, 0.3963, 0.8933], ["O", 0.273, 0.2845, 0.4873], ["O", 0.924, 0.567, 0.8983], ["O", 0.9874, 0.9356, 0.4795], ["O", 0.0297, 0.7593, 0.946], ["Tm", 0.8397, 0.3695, 0.6495], ["O", 0.0873, 0.7649, 0.6789], ["N", 0.8215, 0.95, 0.7019], ["Tm", 0.2332, 0.5578, 0.5126], ["O", 0.4918, 0.9786, 0.8914], ["N", 0.0352, 0.5302, 0.4986], ["O", 0.6858, 0.165, 0.7539], ["O", 0.4259, 0.4293, 0.635], ["Tm", 0.5593, 0.1671, 0.8919], ["O", 0.6583, 0.8454, 0.7742], ["Tm", 0.2918, 0.7436, 0.6868], ["O", 0.3295, 0.89, 0.6377], ["Tm", 0.3069, 0.3122, 0.8284], ["O", 0.6023, 0.0492, 0.6308], ["N", 0.4235, 0.824, 0.8268], ["O", 0.9517, 0.2348, 0.8599], ["Tm", 0.2304, 0.4098, 0.633], ["N", 0.1516, 0.5913, 0.9825], ["O", 0.4357, 0.5175, 0.4968], ["Tm", 0.9633, 0.7385, 0.4947], ["O", 0.1662, 0.9616, 0.8719], ["O", 0.516, 0.8472, 0.5568], ["O", 0.2936, 0.8955, 0.7274], ["O", 0.9242, 0.0059, 0.8943], ["O", 0.1191, 0.1231, 0.455], ["N", 0.9878, 0.5812, 0.6153], ["Tm", 0.5397, 0.4808, 0.8094], ["O", 0.779, 0.7668, 0.8659], ["Tm", 0.2482, 0.2027, 0.5492], ["Tm", 0.7013, 0.1312, 0.6843], ["Tm", 0.5263, 0.8621, 0.6266], ["O", 0.8171, 0.3972, 0.5777], ["O", 0.4131, 0.3753, 0.7618], ["O", 0.8776, 0.3588, 0.98], ["Tm", 0.0184, 0.916, 0.7154], ["O", 0.1991, 0.7393, 0.4807], ["O", 0.7314, 0.2247, 0.4954], ["O", 0.6158, 0.626, 0.4554], ["Tm", 0.4844, 0.2351, 0.6356], ["O", 0.5084, 0.2607, 0.9472], ["O", 0.588, 0.5477, 0.8746], ["Tm", 0.6747, 0.9124, 0.5225], ["O", 0.4577, 0.1375, 0.6967], ["N", 0.9283, 0.3975, 0.7131], ["O", 0.7096, 0.0823, 0.9528], ["Tm", 0.8653, 0.1775, 0.9203], ["O", 0.4976, 0.7118, 0.9512], ["O", 0.2043, 0.5317, 0.6869], ["N", 0.026, 0.9622, 0.614], ["O", 0.0809, 0.6296, 0.8353], ["O", 0.7224, 0.7987, 0.6321], ["O", 0.5415, 0.2798, 0.5706], ["Tm", 0.8316, 0.7267, 0.9304], ["Tm", 0.0036, 0.4227, 0.5655], ["Tm", 0.7549, 0.4716, 0.8879], ["O", 0.7696, 0.5752, 0.6711], ["Tm", 0.9135, 0.7147, 0.8146], ["O", 0.5548, 0.0121, 0.4833], ["Tm", 0.045, 0.1539, 0.6332], ["Tm", 0.2769, 0.6829, 0.8285], ["Tm", 0.2954, 0.0369, 0.6826], ["Tm", 0.6173, 0.8728, 0.8457], ["Tm", 0.1131, 0.5873, 0.9117]]}, "structure_after_r2scan": {"lattice_angstrom": [[10.88, 0.0, 0.0], [0.0, 10.88, 0.0], [0.0, 0.0, 30.838]], "sites_fractional": [["Si", 0.0247, 0.0225, 0.4358], ["Si", 0.2237, 0.2351, 0.4406], ["Si", 0.9832, 0.4811, 0.4482], ["Si", 0.2637, 0.7852, 0.4349], ["Si", 0.4809, 0.9792, 0.4387], ["Si", 0.7702, 0.2736, 0.4461], ["Si", 0.5039, 0.5299, 0.4465], ["Si", 0.7177, 0.7262, 0.4357], ["Si", 0.1188, 0.3791, 0.3984], ["Si", 0.3731, 0.129, 0.399], ["Si", 0.126, 0.8855, 0.3906], ["Si", 0.3689, 0.628, 0.3975], ["Si", 0.6176, 0.3776, 0.4041], ["Si", 0.8692, 0.1296, 0.3991], ["Si", 0.6174, 0.8726, 0.3934], ["Si", 0.8764, 0.6214, 0.3993], ["Si", 0.9974, 0.2501, 0.3533], ["Si", 0.2571, 0.0074, 0.3504], ["Si", 0.9977, 0.748, 0.353], ["Si", 0.2469, 0.499, 0.3536], ["Si", 0.5015, 0.2526, 0.3551], ["Si", 0.7502, 0.0011, 0.3533], ["Si", 0.4952, 0.7462, 0.351], ["Si", 0.7459, 0.4969, 0.3551], ["Si", 0.125, 0.125, 0.3087], ["Si", 0.375, 0.375, 0.3087], ["Si", 0.125, 0.625, 0.3087], ["Si", 0.375, 0.875, 0.3087], ["Si", 0.625, 0.125, 0.3087], ["Si", 0.875, 0.375, 0.3087], ["Si", 0.625, 0.625, 0.3087], ["Si", 0.875, 0.875, 0.3087], ["Si", 0.0, 0.0, 0.2646], ["Si", 0.25, 0.25, 0.2646], ["Si", 0.0, 0.5, 0.2646], ["Si", 0.25, 0.75, 0.2646], ["Si", 0.5, 0.0, 0.2646], ["Si", 0.75, 0.25, 0.2646], ["Si", 0.5, 0.5, 0.2646], ["Si", 0.75, 0.75, 0.2646], ["Si", 0.125, 0.375, 0.2205], ["Si", 0.375, 0.125, 0.2205], ["Si", 0.125, 0.875, 0.2205], ["Si", 0.375, 0.625, 0.2205], ["Si", 0.625, 0.375, 0.2205], ["Si", 0.875, 0.125, 0.2205], ["Si", 0.625, 0.875, 0.2205], ["Si", 0.875, 0.625, 0.2205], ["Si", 0.0, 0.25, 0.1764], ["Si", 0.25, 0.0, 0.1764], ["Si", 0.0, 0.75, 0.1764], ["Si", 0.25, 0.5, 0.1764], ["Si", 0.5, 0.25, 0.1764], ["Si", 0.75, 0.0, 0.1764], ["Si", 0.5, 0.75, 0.1764], ["Si", 0.75, 0.5, 0.1764], ["Si", 0.125, 0.125, 0.1323], ["Si", 0.375, 0.375, 0.1323], ["Si", 0.125, 0.625, 0.1323], ["Si", 0.375, 0.875, 0.1323], ["Si", 0.625, 0.125, 0.1323], ["Si", 0.875, 0.375, 0.1323], ["Si", 0.625, 0.625, 0.1323], ["Si", 0.875, 0.875, 0.1323], ["Si", 0.9989, 0.9983, 0.0871], ["Si", 0.2496, 0.246, 0.0902], ["Si", 0.0031, 0.4977, 0.0893], ["Si", 0.2526, 0.749, 0.0899], ["Si", 0.5055, 0.9991, 0.0861], ["Si", 0.7462, 0.2477, 0.0867], ["Si", 0.5094, 0.4948, 0.0892], ["Si", 0.7559, 0.7479, 0.0848], ["Si", 0.1241, 0.3673, 0.0475], ["Si", 0.3817, 0.1393, 0.0445], ["Si", 0.1292, 0.8712, 0.0437], ["Si", 0.3809, 0.6198, 0.0499], ["Si", 0.6264, 0.3762, 0.0396], ["Si", 0.8698, 0.1203, 0.0433], ["Si", 0.6324, 0.8742, 0.0389], ["Si", 0.8923, 0.6215, 0.0409], ["Si", 0.9897, 0.2554, 0.0017], ["Si", 0.2832, 0.9819, 0.007], ["Si", 0.0628, 0.7042, 0.9982], ["Si", 0.2556, 0.4943, 0.0092], ["Si", 0.4587, 0.2995, 0.9959], ["Si", 0.7598, 0.9959, 0.9914], ["Si", 0.4831, 0.7519, 0.0026], ["Si", 0.786, 0.4725, 0.9989], ["N", 0.131, 0.3652, 0.7887], ["Tm", 0.0083, 0.0066, 0.5457], ["N", 0.5131, 0.7473, 0.6889], ["O", 0.7715, 0.787, 0.4804], ["N", 0.9293, 0.8033, 0.5568], ["N", 0.0489, 0.1757, 0.959], ["O", 0.3822, 0.8686, 0.9952], ["Tm", 0.0193, 0.0497, 0.8367], ["Tm", 0.4015, 0.5357, 0.905], ["N", 0.3492, 0.4043, 0.9761], ["Tm", 0.8243, 0.9652, 0.6211], ["O", 0.734, 0.5508, 0.9574], ["Tm", 0.785, 0.9903, 0.7716], ["O", 0.2393, 0.4257, 0.5635], ["Tm", 0.3295, 0.8558, 0.5336], ["O", 0.542, 0.2647, 0.8272], ["Tm", 0.7567, 0.2363, 0.8195], ["N", 0.3496, 0.5171, 0.8311], ["Tm", 0.0058, 0.4226, 0.8392], ["Tm", 0.5027, 0.7339, 0.761], ["Tm", 0.7863, 0.4953, 0.7484], ["O", 0.9149, 0.1428, 0.7834], ["Tm", 0.339, 0.0063, 0.8426], ["Tm", 0.2451, 0.2449, 0.9364], ["N", 0.8299, 0.1789, 0.6327], ["Tm", 0.3654, 0.8518, 0.9227], ["Tm", 0.4873, 0.4689, 0.5658], ["O", 0.886, 0.6646, 0.7434], ["O", 0.636, 0.3301, 0.6708], ["N", 0.8054, 0.4445, 0.8177], ["O", 0.3723, 0.8779, 0.457], ["O", 0.7981, 0.0372, 0.554], ["Tm", 0.794, 0.6428, 0.5966], ["Tm", 0.0841, 0.7658, 0.6034], ["N", 0.5921, 0.5566, 0.748], ["O", 0.7181, 0.2825, 0.8916], ["Tm", 0.5641, 0.5392, 0.6722], ["O", 0.2817, 0.2111, 0.6206], ["Tm", 0.0561, 0.9618, 0.9394], ["O", 0.1033, 0.1258, 0.6963], ["O", 0.339, 0.1817, 0.8811], ["O", 0.6958, 0.0464, 0.839], ["O", 0.9563, 0.8989, 0.7955], ["O", 0.5987, 0.5877, 0.5984], ["O", 0.0451, 0.367, 0.6319], ["O", 0.2165, 0.0105, 0.5411], ["O", 0.2515, 0.0088, 0.9552], ["O", 0.8558, 0.8944, 0.9712], ["Tm", 0.2629, 0.4887, 0.7553], ["Tm", 0.0257, 0.2545, 0.743], ["Tm", 0.739, 0.2293, 0.5611], ["O", 0.8769, 0.3771, 0.4556], ["Tm", 0.0083, 0.569, 0.6823], ["O", 0.3104, 0.1298, 0.7934], ["Tm", 0.4733, 0.1851, 0.7603], ["O", 0.2794, 0.6902, 0.8984], ["Tm", 0.7355, 0.762, 0.702], ["O", 0.2422, 0.6973, 0.561], ["O", 0.3035, 0.6825, 0.7564], ["O", 0.047, 0.2098, 0.559], ["O", 0.19, 0.4008, 0.8946], ["O", 0.2689, 0.2942, 0.486], ["O", 0.9258, 0.549, 0.9024], ["O", 0.9861, 0.9434, 0.4786], ["O", 0.0311, 0.7558, 0.9469], ["Tm", 0.8226, 0.3764, 0.6487], ["O", 0.0826, 0.7538, 0.6764], ["N", 0.8153, 0.955, 0.7009], ["Tm", 0.2343, 0.5564, 0.5103], ["O", 0.4933, 0.9722, 0.894], ["N", 0.0334, 0.536, 0.4968], ["O", 0.6728, 0.1555, 0.7554], ["O", 0.4284, 0.4325, 0.633], ["Tm", 0.5579, 0.1598, 0.8942], ["O", 0.6842, 0.8194, 0.7808], ["Tm", 0.2852, 0.7503, 0.69], ["O", 0.3286, 0.8805, 0.6338], ["Tm", 0.2923, 0.3116, 0.8295], ["O", 0.5993, 0.0456, 0.6311], ["N", 0.4288, 0.8268, 0.8258], ["O", 0.9516, 0.2391, 0.8602], ["Tm", 0.2343, 0.4112, 0.6329], ["N", 0.1594, 0.5915, 0.9824], ["O", 0.4372, 0.5164, 0.4947], ["Tm", 0.968, 0.7452, 0.4936], ["O", 0.1725, 0.9509, 0.8732], ["O", 0.5186, 0.8536, 0.5549], ["O", 0.2277, 0.9163, 0.7174], ["O", 0.9293, 0.0105, 0.8936], ["O", 0.1208, 0.1283, 0.4537], ["N", 0.9855, 0.5914, 0.6123], ["Tm", 0.5343, 0.4611, 0.8088], ["O", 0.773, 0.7455, 0.871], ["Tm", 0.2381, 0.2077, 0.5479], ["Tm", 0.6981, 0.1293, 0.6855], ["Tm", 0.5269, 0.858, 0.6262], ["O", 0.8135, 0.4139, 0.5754], ["O", 0.4017, 0.3606, 0.7629], ["O", 0.8784, 0.3563, 0.9812], ["Tm", 0.0328, 0.9271, 0.7044], ["O", 0.1981, 0.7434, 0.4804], ["O", 0.7315, 0.2237, 0.4926], ["O", 0.6168, 0.6277, 0.4547], ["Tm", 0.4888, 0.2376, 0.6344], ["O", 0.4745, 0.2226, 0.9516], ["O", 0.5686, 0.5292, 0.8754], ["Tm", 0.6752, 0.9201, 0.5205], ["O", 0.4432, 0.1356, 0.694], ["N", 0.9174, 0.3886, 0.711], ["O", 0.7098, 0.0826, 0.9521], ["Tm", 0.8677, 0.1818, 0.9199], ["O", 0.4874, 0.7091, 0.9512], ["O", 0.2099, 0.5325, 0.6883], ["N", 0.0298, 0.9687, 0.6225], ["O", 0.068, 0.6352, 0.8362], ["O", 0.7253, 0.7995, 0.6308], ["O", 0.5513, 0.2875, 0.5703], ["Tm", 0.8342, 0.7172, 0.9344], ["Tm", 0.004, 0.4339, 0.5656], ["Tm", 0.7453, 0.4744, 0.8879], ["O", 0.7648, 0.5751, 0.6686], ["Tm", 0.8987, 0.7192, 0.8126], ["O", 0.5527, 0.0185, 0.4818], ["Tm", 0.0294, 0.1709, 0.6326], ["Tm", 0.2666, 0.7005, 0.8263], ["Tm", 0.281, 0.0454, 0.6703], ["Tm", 0.6207, 0.8674, 0.8497], ["Tm", 0.1123, 0.5861, 0.9112]]}, "definitions": "The barrier for holes is the channel's valence edge less the insulator's, and that for electrons is the insulator's conduction edge less the channel's. By our own rule, the glass's valence edge passes over one filled level for every 20 anions, which in oxides usually puts it 0.2 to 0.7 eV under the highest, and with nitrogen can put it further. Its conduction edge passes over up to as many empty levels that are spread over fewer than ten atoms.", "run_times": ["r²SCAN and HSE06 on the channel's crystal in our DFT code (8 atoms): 26 s on 16 vCPUs (Intel Xeon).", "melt, quench and vibrations of the glass with PET-MAD, 6 runs (97 atoms): 1,436 to 1,879 s each on 4 vCPUs (AMD EPYC, Intel Xeon).", "r²SCAN relaxation of the glass in our DFT code, 6 runs (97 atoms): 157 to 690 s each on 16 vCPUs (AMD EPYC, Intel Xeon).", "levels of the glass in our DFT code, once with HSE06 and twice with dielectric-dependent PBE0, 6 runs (97 atoms): 220 to 539 s each on 16 vCPUs (AMD EPYC, Intel Xeon).", "melt and quench of the insulator on the channel with PET-MAD, 10 runs (216 atoms): 531 to 3,846 s each on 16 vCPUs (AMD EPYC, Intel Xeon).", "r²SCAN relaxation of the stack in our DFT code, 10 runs (216 atoms): 130 to 386 s each on 16 vCPUs (AMD EPYC, Intel Xeon)."]}